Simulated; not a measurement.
{"formula": "ZnTa2O6", "space_group": "P4_2/mnm", "property": "relaxed structure and ground state", "method": {"name": "LDA", "program": "dft", "in_general": "The crystal is relaxed with density functional theory in a plane-wave PAW code, using LDA, the local density approximation, with spin. DFT starts from a learned potential's guess (PET-MAD or PET-OMat) where that lies near the starting structure, and from the starting structure too where the guess goes far. A few collinear magnetic orders are tried wherever a moment survives, and the relaxation keeps the starting symmetry unless such an order lowers it. All this is at 0 K, for perfectly ordered crystals, without zero-point energy, spin–orbit coupling, a Hubbard U or long-range dispersion forces.", "caveats": ["Its PAW files were made for PBE, and in tests two programs' LDA formation energies typically differed by 0.01 eV per atom, and by 0.02 in oxides.", "This is the trirutile form. The usual form is orthorhombic, so a measurement may be of that."]}, "structure": {"cell": {"a": 4.695, "c": 9.083}, "sites": [["Zn", "2a", 0, 0, 0], ["Ta", "4e", 0, 0, 0.3321], ["O", "4f", 0.309, 0.309, 0], ["O", "8j", 0.2961, 0.2961, 0.3243]], "relaxed_in": "LDA", "starting_structure": "a calculated one from the Materials Cloud three-dimensional crystals database, as copied in the data set Massive Atomic Diversity", "before_relaxation": {"space_group": "P4_2/mnm", "cell": {"a": 4.741, "c": 9.156}, "sites": [["Zn", "2a", 0, 0, 0], ["Ta", "4e", 0, 0, 0.332], ["O", "4f", 0.3104, 0.3104, 0], ["O", "8j", 0.2954, 0.2954, 0.3232]]}}, "values": {"volume_Å3_per_atom": 11.12, "density_g_per_cm3": 8.68, "formation_energy_eV_per_atom": -2.845, "band_gap_eV": 2.81, "least_direct_gap_eV": 2.81, "magnetic_order": "none"}, "notes_on_the_results": {"notes": ["Relaxed ZnTa₂O₆: space group P4_2/mnm, 18 atoms in the primitive cell, 11.12 Å³ per atom, 8.68 g/cm³", "Neighbours: Zn has 6 O (2 at 2.05 and 4 at 2.09 Å) [ZnO₆ octahedron, angles 81 to 99°]. Ta has 6 O (2 at 1.96, 2 at 1.97 and 2 at 1.98 Å) [TaO₆ octahedron, angles 80 to 97°]. O1 has 2 Ta at 1.98 Å and 1 Zn at 2.05 Å. O2 has 2 Ta at 1.96 and 1.97 Å and 1 Zn at 2.09 Å. The shortest Zn–Ta distance is 3.02 Å and Ta–Ta 3.05 Å.", "Formation energy: −2.845 eV per atom, from hcp Zn (space group P6_3/mmc), bcc Ta (space group Im-3m) and O₂ molecules.", "Magnetism: no moments survive from a start with parallel spins.", "Band gap (LDA): 2.81 eV, direct, at Γ."]}, "run_times": {"this_calculation": ["LDA single point, 2 runs (18 atoms): 11 s (75 k-points, spin-polarised) and 12 s (192 k-points) on 4 vCPUs (Intel Xeon).", "LDA relaxation (18 atoms, 75 k-points, 7 steps): 14 s on 4 vCPUs (Intel Xeon).", "LDA single point with band energies, 2 runs (18 atoms, 75 k-points): 9 s (bands at 3 k-points) and 16 s (bands at 58 k-points) on 4 vCPUs (Intel Xeon).", "Together these used 4.1 vCPU-minutes."]}}